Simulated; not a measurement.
{"formula": "ZnSiAs2", "space_group": "I-42d", "property": "self-trapping of a carrier as a small polaron", "of": {"carrier": "electron"}, "method": {"name": "r²SCAN supercell at one k-point, searched from several distortions in PBEsol, with the carrier's self-interaction avoided by taking its energy from an orbital of the distorted, neutral cell and its forces from a run with a twentieth of it", "program": "VASP 6.6.1, with our DFT code for the permittivities", "known_error": "In 34 cases in oxides and halides, of which only three were free holes, it agreed with measurement on whether a carrier traps itself."}, "notes": ["A starting distortion around a single atom was calculated for Si and Zn, and for no other element.", "The remaining notes are on the crystal's structure and ground state.", "The gap in r²SCAN is typically 20 to 30% too narrow, by our tests."], "structure": {"cell": {"a": 5.606, "c": 10.926}, "sites": [["Zn", "4a", 0, 0, 0], ["Si", "4b", 0, 0, 0.5], ["As", "8d", 0.2628, 0.25, 0.125]], "relaxed_in": "r²SCAN", "starting_structure": "a calculated one from the Materials Project"}, "values": {"trapping_energy_eV": 0.0}, "ground_state": {"method": "r²SCAN", "program": "our DFT code", "energy_above_hull_meV_per_atom": 0, "magnetic_order": "none"}, "notes_on_the_results": {"notes": ["The supercell has 48 atoms, and its images lie 10.4 Å apart. In that cell, at one mean-value k-point, away from Γ, VASP relaxed three starting distortions with PBEsol, in which none bound the electron, and then the likeliest of them with r²SCAN. In r²SCAN, at that k-point, the undistorted cell's lowest empty orbital is 43% on As, 31% on Zn and 26% on Si, counting only what lies within spheres about the atoms, which would miss much of it if it is s-like.", "No self-trapped electron was found. From the likeliest starting structure it spread too far to count as localised in both functionals, even when the forces that it exerts on the atoms were artificially increased. So the trapping energy is given as 0. A large polaron, wider than the cell, isn't ruled out."]}, "run_times": {"this_property": ["Our DFT code, r²SCAN single point (8 atoms, 75 k-points): 4 s on 4 vCPUs (AMD EPYC).", "Our DFT code, r²SCAN DFPT Γ-point phonons, permittivity and Born charges with their ground state (8 atoms, 147 k-points, 9×9×9 k-mesh for the density and further k-points of its own for the field's response): 49 s on 16 vCPUs (AMD EPYC)."]}}